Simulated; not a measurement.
{"formula": "C18H14F4I2N4", "space_group": "C2/m", "property": "spin–orbit splittings at the band edges", "method": {"name": "r²SCAN with spin–orbit coupling", "program": "dft", "known_error": "In our tests on 11 semiconductors with no atom heavier than tellurium, r²SCAN's split-off energies were typically 5% under the measured ones (in Carrier and Wei, arXiv:cond-mat/0403409), while its gaps are usually too narrow, and its spin splittings have had only one test against measurement (Sakano et al., arXiv:1205.3005)."}, "notes": ["The bands, and so the gap, were made self-consistent with spin–orbit coupling, with no atom moved.", "The crystal has an inversion, which with time reversal keeps every level twofold, so no band's spins are split.", "Coordinates of k are in the reciprocal axes of the conventional cell.", "The remaining notes are on the crystal's structure and ground state.", "In a crystal of molecules, the gap in r²SCAN+rVV10 was typically 35 to 45% narrower than by G₀W₀ in our tests."], "structure": {"cell": {"a": 14.158, "b": 15.299, "c": 4.212, "beta": 101.19}, "sites": [["C", "4g", 0, 0.0927, 0], ["C", "4i", 0.2978, 0, 0.3255], ["C", "4i", 0.4553, 0, 0.0709], ["C", "8j", 0.0665, 0.0453, 0.8672], ["C", "8j", 0.1602, 0.422, 0.7435], ["C", "8j", 0.2015, 0.3368, 0.6674], ["H", "4i", 0.2341, 0, 0.4318], ["H", "8j", 0.1682, 0.3177, 0.4205], ["H", "8j", 0.186, 0.2852, 0.8279], ["H", "8j", 0.2789, 0.3418, 0.6788], ["N", "8j", 0.0808, 0.4221, 0.8725], ["I", "4g", 0, 0.229, 0], ["F", "8j", 0.1321, 0.0867, 0.7319]], "relaxed_in": "r²SCAN+rVV10", "starting_structure": "a measured one from the Crystallography Open Database"}, "values": {"r²SCAN_gap_without_the_coupling_eV": 2.78, "r²SCAN_gap_with_the_coupling_eV": 2.69, "valence_top_at": "zone-boundary point k = (0, 1, 0)", "conduction_bottom_at": "zone-boundary point k = (0, 0, 0.5)", "valence_spin_splitting_meV": 0, "valence_spin_splitting_coefficient_α_eV_Å": 0, "conduction_spin_splitting_meV": 0, "conduction_spin_splitting_coefficient_α_eV_Å": 0}, "ground_state": {"method": "r²SCAN+rVV10", "program": "dft", "energy_above_hull_meV_per_atom": 336, "magnetic_order": "none"}, "notes_on_the_results": {"notes": ["Without the coupling, neither edge is a threefold level that lies clear of the other bands, so no split-off energy is given.", "The remaining notes are on the crystal's structure and ground state.", "Its volume ends 9% smaller and its cell's c ends 8% shorter than in the measured structure from which it began. The calculation leaves out thermal and zero-point expansion."]}, "run_times": {"this_property": ["r²SCAN single point (42 atoms, 24 k-points): 31 s on 4 vCPUs (Intel Xeon).", "r²SCAN single point (42 atoms, 112 k-points): 21 s on 16 vCPUs (Intel Xeon).", "r²SCAN single point with band energies, 2 runs (42 atoms, 24 k-points): 23 s (bands at 38 k-points) and 36 s (bands at 73 k-points) on 16 vCPUs (Intel Xeon).", "r²SCAN+SOC single point with band energies (42 atoms, 24 k-points, with a search for the band edges over many further k-points): 33 s on 16 vCPUs (Intel Xeon).", "Together these used 32 vCPU-minutes."]}}